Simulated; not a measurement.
{"formula": "C8H12O2", "space_group": "P-1", "property": "refractive index and optical absorption", "method": {"name": "r²SCAN+rVV10 by independent particles, moved to HSE06's gap, without excitons, local fields, phonons or spin–orbit coupling", "program": "dft", "known_error": "In our tests on three crystals of molecules or rare-gas atoms the refractive index was 6 to 9% too high, partly because their relaxed cells are denser than the measured ones."}, "notes": ["The onsets rest on HSE06's gap, which is too narrow in such crystals, and leave out excitons, which lower a real edge and so take back much of that error, or reverse it. In our two tests, that gap lay 0.3 and 0.4 eV above the measured edge of absorption.", "Coordinates of k are in the reciprocal axes of the conventional cell.", "The remaining notes are on the crystal's structure and ground state.", "In a crystal of molecules, the gap in r²SCAN+rVV10 was typically 35 to 45% narrower than by G₀W₀ in our tests."], "structure": {"cell": {"a": 5.751, "b": 5.909, "c": 10.495, "alpha": 102.11, "beta": 90.21, "gamma": 94.5}, "sites": [["C", "2i", 0.0243, 0.4865, 0.3165], ["C", "2i", 0.0556, 0.6767, 0.2369], ["C", "2i", 0.179, 0.8783, 0.3371], ["C", "2i", 0.237, 0.5718, 0.1362], ["C", "2i", 0.285, 0.4958, 0.3522], ["C", "2i", 0.3391, 0.7539, 0.4156], ["C", "2i", 0.3571, 0.7556, 0.0756], ["C", "2i", 0.3942, 0.45, 0.2166], ["H", "2i", 0.0444, 0.6815, 0.7416], ["H", "2i", 0.05, 0.9713, 0.3992], ["H", "2i", 0.0855, 0.4638, 0.5989], ["H", "2i", 0.0999, 0.2785, 0.8086], ["H", "2i", 0.1438, 0.4456, 0.058], ["H", "2i", 0.2766, 1.0053, 0.2918], ["H", "2i", 0.2961, 0.7883, 0.519], ["H", "2i", 0.3042, 0.9661, 0.9645], ["H", "2i", 0.3342, 0.3778, 0.4129], ["H", "2i", 0.3861, 0.2642, 0.1742], ["H", "2i", 0.4238, 0.4819, 0.7809], ["H", "2i", 0.5237, 0.8089, 0.4088], ["O", "2i", 0.217, 0.8391, 0.0002], ["O", "2i", 0.4369, 0.1709, 0.9037]], "relaxed_in": "r²SCAN+rVV10", "starting_structure": "a measured one from the Crystallography Open Database"}, "values": {"refractive_index_at_long_wavelengths": 1.6, "electronic_permittivity": 2.56, "refractive_index_at_589_nm": 1.61, "refractive_index_at_589_nm_by_polarisation": {"at 48° from b": 1.57, "at 34° from c": 1.62, "at 20° from a": 1.64}, "birefringence_at_long_wavelengths": 0.071, "birefringence_at_589_nm": 0.075, "abbe_number": 70, "onset_of_direct_absorption_at_1_per_μm_eV": 7.0, "onset_above_band_gap_eV": 0.26, "onset_of_direct_absorption_at_10_per_μm_eV": 7.28, "direct_absorption_at_589_nm_per_μm": 0, "efficiency_of_an_ideal_solar_cell_0.5_μm_thick_by_direct_absorption_percent": 0.0}, "ground_state": {"method": "r²SCAN+rVV10", "program": "dft", "energy_above_hull_meV_per_atom": 105, "magnetic_order": "none"}, "notes_on_the_results": {"notes": ["Every transition is moved up by 1.31 eV, which makes the least direct gap 6.77 eV, as in HSE06. The band gap in HSE06 is 6.74 eV, and without phonons nothing is absorbed between the two.", "The transition across r²SCAN+rVV10's least direct gap, at the zone-boundary point k = (0, 0.5, −0.5), is forbidden or nearly so: its Kane energy 2|p|²/m is under 0.01 eV. The first transition at that point whose mean Kane energy is 1 eV or more lies 1.93 eV higher.", "Some polarisation reaches 1 per μm at 6.97 eV, and at 7.30 eV all of them do, a spread of 0.32 eV. The first polarisation lies at 43° from b and the last at 33° from a, 74° apart. In between, the strongest absorption falls back to 1.2 per μm, at 7.14 eV.", "Up to 14 eV, the mean ε₂, smoothed by 0.1 eV, has peaks of 0.34 at 7.3 eV, 2.1 at 8.5 eV and 4.0 at 12.9 eV.", "The remaining notes are on the crystal's structure and ground state.", "Its volume ends 7% smaller than in the measured structure from which it began. The calculation leaves out thermal and zero-point expansion."]}, "run_times": {"this_property": ["HSE06 single point with band energies (44 atoms, 18 k-points, bands at 8 k-points): 17 s on 16 vCPUs (AMD EPYC).", "r²SCAN+rVV10 single point with independent-particle optics (44 atoms, 48 k-points, 24-point k-mesh for the optics, 150 bands, k·p interpolation between the k-points): 17 s on 16 vCPUs (AMD EPYC).", "r²SCAN+rVV10 single point with independent-particle optics (44 atoms, 48 k-points, 1 k-point for the optics, 67 empty bands): 19 s on 16 vCPUs (AMD EPYC).", "Together these used 14 vCPU-minutes."]}}